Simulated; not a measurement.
{"formula": "Rh2MnAl", "space_group": "Fm-3m", "property": "surface energy and work function", "of": {"face": "(1 1 1)", "terminations": ["half a plane of Rh, with Al at 0.86 Å beneath it as cut", "half a plane of Rh, with Mn at 0.88 Å beneath it as cut"]}, "method": {"name": "r²SCAN on a slab", "program": "dft", "known_error": "In our r²SCAN tests on four faces of Fe and Ni, work functions were 0.25 to 1.0 eV too low, and Fe's mean surface energy matched measurement; other magnets' are untested."}, "notes": ["Those differ slightly, which adds to the error of any difference between the runs, and can by itself fail a check.", "The slab was started in the crystal's magnetic order, and no other was tried at the face.", "The surface stress is rough: in our test on one face of a metal, it went from 0.8 to 1.9 N/m with the mesh and the thickness.", "The moments are sizes, for each element's outermost atoms, however deep those lie. Each is within a sphere whose radius is about 0.4 of its atom's shortest bond, so a change in that bond at the face changes the value by that alone.", "The cut leaves half of one plane on each side, and a face that ends in a whole plane can have very different values.", "The slab's two sides differ, so its energy and stress are their means, and any pair of numbers is in the order of the terminations.", "The slab is bare and stoichiometric. A learned potential (PET-OMat) chose its cut and starting positions, from which r²SCAN relaxed it, with its middle held. A reconstruction may have been missed, and no other thickness was tried.", "The remaining notes are on the crystal's structure and ground state.", "r²SCAN can give a metal moments that are too large, or that the real one lacks, and can choose the wrong order."], "values": {"mean_surface_energy_J_per_m2": 2.54, "work_function_eV": [4.54, 4.22], "mean_tensile_surface_stress_averaged_over_directions_N_per_m": 2.0, "outer_atoms_move_out_from_slab_middle_A": [{"Rh": -0.23}, {"Rh": -0.26}], "moment_within_spheres_of_topmost_atoms_μB": [{"Mn": 3.68}, {"Mn": 4.12}], "their_moment_within_spheres_in_the_crystal_μB": [{"Mn": 3.88}, {"Mn": 3.88}]}, "structure": {"cell": {"a": 6.013}, "sites": [["Rh", "8c", 0.25, 0.25, 0.25], ["Mn", "4a", 0, 0, 0], ["Al", "4b", 0.5, 0.5, 0.5]], "relaxed_in": "r²SCAN", "starting_structure": "a calculated one from the Materials Project", "slab": {"atoms": 32, "thickness_A": 13.9, "surface_cell": {"a": 4.25, "b": 7.36, "gamma": 90.0}}}, "ground_state": {"method": "r²SCAN", "program": "dft", "energy_above_hull_meV_per_atom": 0, "magnetic_order": "antiferromagnetic"}, "notes_on_the_results": {"notes": ["The cut breaks 19.2 Mn–Al (3.01 Å), 19.2 Rh–Al (2.60 to 2.62 Å), 19.2 Rh–Mn (2.60 to 2.61 Å) and 19.2 Rh–Rh (3.00 to 3.02 Å) bonds per nm², for the two new faces together.", "Another cut of this face gives 2.44 J/m², as the mean of its two sides.", "Another cut of this face gives 2.45 J/m²."]}, "run_times": {"this_property": ["The learned potential PET-OMat, first guess at the structure, which DFT may not use (8 atoms): 14 s on 4 vCPUs (AMD EPYC).", "The learned potential PET-OMat, screening and relaxations of candidate slabs, 3 runs (at most 96 atoms): from 20 s (1 face) to 67 s (8 faces) on 16 vCPUs, summing to 1.8 min.", "r²SCAN relaxation in a fixed cell, 5 runs (spin-polarised, cell with vacuum): from 32 s (16 atoms, 81 k-points, 4 steps) to 2.3 min (32 atoms, 45 k-points, 5 steps) on 16 vCPUs (AMD EPYC), summing to 5.5 min.", "r²SCAN single point, 8 runs (spin-polarised): from 17 s (8 atoms, 1,690 k-points) to 3.4 min (32 atoms, 104 k-points, cell with vacuum) on 16 vCPUs (AMD EPYC), summing to 11 min.", "r²SCAN single point (32 atoms, 104 k-points, spin-polarised, cell with vacuum): 3.2 min on 16 vCPUs (AMD EPYC).", "Together these used 5.7 vCPU-hours.", "These runs were for 5 cuts of its faces together."]}}